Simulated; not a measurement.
{"property": "capture of carriers at a defect's level", "host": "monoclinic HfO₂", "formula": "HfO2", "space_group": "P2_1/c", "defect": "La on a site of Hf next to La on a site of Hf", "symbol": "La_Hf–La_Hf", "level": "(0/-1)", "method": "Every value is calculated by DFT, and not measured, in our plane-wave PAW DFT code. Each is under its method's name: the screened hybrid HSE06; DD-r²SCAN, which is r²SCAN with a share of 1/ε∞ = 0.22 of unscreened exact exchange; the middle-range hybrid HISS; or plain r²SCAN, whose gap is too narrow. The cell has 144 sites, on r²SCAN's lattice, with one mean-value k-point and smooth cutoffs centred on 510 eV (HSE06 and HISS) and 540 eV (DD-r²SCAN and r²SCAN). Each charge's start came from a search of many sites, shapes and spins in r²SCAN and HSE06, on an earlier build. HSE06 relaxed those starts. To find two states that a downhill path joins, one charge's structure is then given the other charge and relaxed. Each method relaxed both states at those spins, and followed each along the line through the minima, with closed shells kept unpolarised. Lower electronic states were searched for at both minima's structures, and not at the other points. The points take a looser SCF tolerance than the default, which moved a test's energy by under 0.2 meV. Where the carrier leaves its orbital on the defect, the difference of the two curves is extended as a straight line. Levels have Kumagai and Oba's correction (Phys. Rev. B 89, 195205), and count from that method's own band edges. The ions beyond the cell are added, as a second vibration that a point charge displaces, to the relaxation energies, Huang–Rhys factors, light, barriers and cross-sections. Cross-sections follow Alkauskas, Yan and Van de Walle (Phys. Rev. B 90, 075202), on each method's anharmonic curves. All take HSE06's electron–phonon coupling with the bands within 26 meV of the edge, uncorrected for the cell's charge, and a point charge's Sommerfeld factor at HSE06's harmonic mean mass. That analysis is by our own code. There is no spin–orbit coupling, dispersion term, vibrational entropy or narrowing of the gap by vibrations.", "lab_check": {"result": "This kind missed most of the marks that were set before it was compared with measurements. Only its levels passed. The figures are HSE06's, mostly for Si, Ge and GaN, and no gate oxide or silicon nitride was checked.", "levels": "Passed in HSE06 and DD-r²SCAN, and missed in the other two. 55 of 57 were found, and missed by 0.13 eV on average (10% of the gap), and by up to 0.67. DD-r²SCAN's missed by 0.13, HISS's by 0.18 and r²SCAN's by 0.28. Differences within a host missed by 0.14 eV, which is 90% of their mean size, though those over 0.2 eV had the right sign in 93% of pairs. The only three in oxides (Ga₂O₃ and ZnO) were all about 0.4 eV too shallow (34 to 71% of their depth). HSE06's gaps of GaN and AlN are 8% too narrow, and the other hybrids' 5 to 16% too wide. Oxides' gaps may be further off.", "relaxation_energies": "Missed. 20 were too large by 0.17 eV on average (53% of the measured mean), as an offset and not a factor, and the other hybrids' were larger still. In GaN about 0.07 eV of that comes from how the measured ones are defined. Changes within a host were good to 28%, and those over 0.1 eV had the right sign in 96% of pairs. Ten phonon energies were 37% too low, largely as they leave out the ions beyond the cell.", "light": "Missed. All 16 energies were too low, by 0.45 eV on average (17%; DD-r²SCAN's missed by 12% and HISS's by 11%) and by up to 1.3 in ZnO, though changes over 0.2 eV within a host all had the right sign. Ten widths in GaN were within 11% on average, but their order was unreliable.", "cross_sections": "Missed badly. 30 of 44 got a value. The 16 that release under three times their relaxation energy were off by a median factor of 10, and by up to 10⁵. The other 14 were off by a median factor of about 6,000, and by up to 10¹⁰ or more, nearly all too low, as were all 7 at attractive centres.", "barriers": "Missed. The cross-sections' own had a value for only 11, which missed by 0.02 eV on average, or as much as their size. Of the 16 classical barriers on the curves, 8 were under 0.1 eV, and the rest were 0.12 to 2.3 eV. So a high barrier or a small cross-section here doesn't show that the real capture is slow."}, "known_error": "A random sample, of 69 levels of 25 defects, was repeated in HSE06 in a cell about twice as large, at one k-point. In gaps over 2 eV the levels moved by 0.3% of the gap on average, the relaxation energies by 1.5% of their mean and the barriers by 5% of theirs. In narrower gaps those were 1.3%, 7% and 27%, the last mostly in a few cases. Cross-sections typically moved under twofold, but at worst by over 10⁵ (in Ge). By the later, fuller set of those repeats, about one in nine distances between the minima, and one in seven Huang–Rhys factors, moved by 10% or more. Searching 26 crossings in all coordinates changed their barriers by about 20% of their mean, and lowered 5 by over 0.1 eV. In a small cell, VASP's HSE06 repeated 172 sums of the two relaxation energies to 0.3% of their mean in the wider gaps, and to 0.5% in the narrower. In one more it ended in another electronic state, and was 55% higher. A barrier that rests on an extended curve is rough. Searching 61 defects again, with three times the random moves, found a lower state at 7 of their 183 stable charges (4%).", "definitions": "Q is the mass-weighted distance along the straight line from the higher charge's minimum (x = 0) to the lower's (x = 1). A charge's relaxation energy is its energy at the other's structure above its own minimum. Its phonon energy is from the cell's curvature along Q about that minimum, and its Huang–Rhys factor counts the phonons in its relaxation. A barrier on the curves is the least classical energy at which the two states meet, with the carrier at its band's edge. Tunnelling or a crossing off the line can make a real activation energy far lower, and a repulsive centre's field adds to it. Marcus's is (released − λ)²/4λ, for the mean relaxation energy λ, where the two are within twofold. A capture is inverted if it releases more than the final charge's relaxation energy. Light's energies are vertical ones, between the level and that band's edge. They're given where they lie in the gap and both charges keep the carrier on the defect, and don't show that it glows. A width is at half height, for a Gaussian. It takes one vibration along the line for all those in the cell, and so is narrower than they would give wherever soft and stiff ones both take part. A cross-section is for direct capture by many phonons alone, into one final structure, and is the coefficient over √(3kT/m), with the density-of-states mass. It leaves out capture through excited or hydrogen-like states, other vibrations, Auger capture and light, so a real one can be far larger. The carrier is taken to be in its band, though many oxides trap holes by themselves. A host's atom between the sites, with an empty site beside it, has sometimes just swung aside by about 1 Å, with its bonds whole. A small v is a vacancy.", "notes_with_values_in_HSE06_unless_they_name_another_method": ["In this host HSE06 traps a hole with no defect, about 0.11 eV from its band's edge. So a defect binds one only by as much as its level is deeper than that.", "Some of these results are doubtful; see the notes after them."], "band_gap_eV": {"HSE06": 5.72, "DD-r²SCAN": 6.58, "HISS": 6.58, "r²SCAN": 4.59}, "level_above_valence_band_eV": {"HSE06": 1.57, "DD-r²SCAN": 1.86, "HISS": 2.15, "r²SCAN": 0.57}, "distance_between_the_minima_u½Å": {"HSE06": 3.93, "DD-r²SCAN": 4.03, "HISS": 4.24, "r²SCAN": 3.91}, "longest_move_of_an_atom_Å": {"HSE06": 0.46, "DD-r²SCAN": 0.45, "HISS": 0.48, "r²SCAN": 0.44}, "part_of_each_relaxation_energy_from_ions_beyond_the_cell_eV": 0.28, "states": [{"charge": 0, "net_spin_μB": 0, "structure_in_HSE06": "One O lies between the sites, with 1 O at 1.44 Å, 2 Hf at 2.22 to 2.66 Å and 2 La at 2.42 to 2.53 Å. One La lies on a 7-fold site of Hf, with 7 O at 2.26 to 2.42 Å. One La lies on a 7-fold site of Hf, with 7 O at 2.24 to 2.53 Å. A 3-fold site of O is empty, 1.17 Å from the O, 1.94 Å from the La and 2.04 Å from the La.", "relaxation_energy_eV": {"HSE06": 2.34, "DD-r²SCAN": 2.5, "HISS": 3.16, "r²SCAN": 1.2}, "phonon_energy_meV": {"HSE06": 64, "DD-r²SCAN": 64, "HISS": 68, "r²SCAN": 59}, "Huang_Rhys_factor": {"HSE06": 35.0, "DD-r²SCAN": 38.0, "HISS": 46.0, "r²SCAN": 19.0}}, {"charge": -1, "net_spin_μB": 1, "structure_in_HSE06": "One La lies on a 7-fold site of Hf, with 7 O at 2.26 to 2.43 Å. One La lies on a 7-fold site of Hf, with 7 O at 2.24 to 2.47 Å. Those two atoms are 3.83 Å apart. Of the host's other atoms, these have drawn together: O–Hf from 3.57 to 2.76 Å.", "relaxation_energy_eV": {"HSE06": 4.03, "DD-r²SCAN": 4.21, "HISS": 4.43, "r²SCAN": 3.77}, "phonon_energy_meV": {"HSE06": 36, "DD-r²SCAN": 36, "HISS": 34, "r²SCAN": 33}, "Huang_Rhys_factor": {"HSE06": 110.0, "DD-r²SCAN": 110.0, "HISS": 120.0, "r²SCAN": 110.0}}], "electron_capture": {"reaction": "La_Hf–La_Hf(0) + e⁻ → La_Hf–La_Hf(-1)", "centre": "neutral", "energy_released_eV": {"HSE06": 4.15, "DD-r²SCAN": 4.73, "HISS": 4.43, "r²SCAN": 4.01}, "barrier_rests_on_an_extended_curve_in": "HSE06, DD-r²SCAN, HISS and r²SCAN", "barrier_on_the_curves_eV": {"HSE06": "0.0 to 0.2, by where the extension begins", "DD-r²SCAN": 0.03, "HISS": 0.0, "r²SCAN": 0.01}, "Marcus's_barrier_eV": {"HSE06": 0.07, "DD-r²SCAN": 0.14, "HISS": 0.03}, "emitted_light_eV": {"HSE06": 0.12, "DD-r²SCAN": 0.51, "r²SCAN": 0.24}, "no_cross_section": "No usable electron–phonon coupling was obtained."}, "hole_capture": {"reaction": "La_Hf–La_Hf(-1) + h⁺ → La_Hf–La_Hf(0)", "centre": "attractive", "energy_released_eV": {"HSE06": 1.57, "DD-r²SCAN": 1.86, "HISS": 2.15, "r²SCAN": 0.57}, "Marcus's_barrier_eV": {"HSE06": 0.2, "DD-r²SCAN": 0.17, "HISS": 0.18}, "absorbed_light_that_frees_the_carrier_eV": {"HSE06": 5.6, "DD-r²SCAN": 6.07, "HISS": 6.57, "r²SCAN": 4.35}, "doubts_on_the_cross_section": "The coupling was taken at a minimum beyond the stretch over which the curves follow one orbital, so it may be another orbital's. An attractive centre often captures much faster through its hydrogen-like states.", "direct_multiphonon_cross_section_at_300_K_cm²": {"HSE06": 2e-17, "DD-r²SCAN": 2.3e-16, "HISS": 2.3e-17, "r²SCAN": 7.2e-20}, "its_range_among_the_hybrids_in_decades": 1.1, "in_HSE06": {"coupling_eV_per_u½Å": 0.0059, "coupling_taken_at": "La_Hf–La_Hf(0)", "Sommerfeld_factor_at_300_K": 15.0, "coefficient_at_300_K_cm³_per_s": 1.3e-10, "cross_section_cm²": {"150 K": 1.4e-18, "450 K": 7.6e-17}, "its_activation_energy_near_300_K_eV": 0.1}}, "agreement_between_methods": {"the_level_lies": {"in the gap's lower half": "HSE06, DD-r²SCAN, HISS and r²SCAN"}, "the_lower_barrier_on_the_curves_is": {"the electron's": "DD-r²SCAN, HISS and r²SCAN"}, "the_electron's_capture_is": {"inverted": "HSE06, DD-r²SCAN, HISS and r²SCAN"}, "the_hole's_capture_is": {"not inverted": "HSE06, DD-r²SCAN, HISS and r²SCAN"}, "range_of_λ_among_the_hybrids_as_percent_of_its_mean": 18}, "atoms_in_HSE06": {"orbital_that_takes_the_carrier": "By Löwdin's projections at x = 0.5 and one k-point, which can make like atoms differ, it has 43% on O1 (mostly p) and 38% on O2 (mostly p), and 2% on the half of the atoms that is furthest from the defect.", "bonds_and_near_distances_that_change_most_Å_from_0_to_-1": ["O1–O2 1.439 → 2.126", "O2–Hf3 2.873 → 2.305", "O2–La1 3.395 → 3.812", "O1–La2 2.533 → 2.370", "Hf4–O12 2.406 → 2.242", "O1–La1 2.423 → 2.325"], "columns": "atom | place at x = 0, in Å from the defect's middle | move to x = 1, in Å | moments at x = 0 and 1, in μB | Bader charges likewise", "nearest_atoms": ["O1 | 0.70 0.80 0.18 | -0.13 -0.23 -0.01 | 0.00 0.56 | -0.74 -0.98", "La1 | -1.71 0.91 -0.07 | -0.01 0.01 0.00 | 0.00 0.02 | 2.18 2.17", "La2 | 1.08 -1.64 -0.35 | 0.00 -0.03 -0.01 | 0.00 0.03 | 2.17 2.17", "O2 | 1.43 1.91 0.74 | 0.30 0.27 0.23 | 0.00 0.30 | -0.77 -1.22", "Hf1 | 0.73 0.58 2.38 | 0.01 0.05 -0.08 | 0.00 0.00 | 2.70 2.72", "O3 | -0.96 -2.50 -0.66 | -0.01 -0.01 -0.01 | 0.00 0.00 | -1.37 -1.38", "O4 | -0.68 2.80 -0.77 | 0.01 0.00 0.02 | 0.00 0.00 | -1.33 -1.34", "O5 | 1.89 -3.19 1.12 | 0.01 -0.01 0.00 | 0.00 0.00 | -1.40 -1.40", "O6 | -2.61 -0.58 -1.59 | 0.00 0.00 -0.01 | 0.00 0.00 | -1.39 -1.39", "O7 | 0.21 -0.81 -2.38 | 0.03 -0.04 -0.05 | 0.00 0.00 | -1.37 -1.36", "O8 | 2.28 -3.20 -1.68 | 0.01 -0.03 -0.01 | 0.00 0.01 | -1.39 -1.39", "O9 | -3.42 2.17 1.03 | -0.02 0.01 0.01 | 0.00 0.01 | -1.40 -1.40", "O10 | -1.01 1.60 2.11 | -0.01 0.03 0.00 | 0.00 0.00 | -1.36 -1.35", "O11 | -2.99 -0.67 1.20 | -0.01 0.00 0.01 | 0.00 0.00 | -1.40 -1.40", "Hf2 | 1.07 3.70 -0.59 | 0.03 -0.04 0.07 | 0.00 0.00 | 2.74 2.75", "O12 | 2.20 4.45 1.16 | 0.05 0.18 0.02 | 0.00 0.02 | -1.42 -1.41", "Hf3 | 3.00 3.27 2.73 | -0.06 -0.06 -0.10 | 0.00 0.02 | 2.75 2.76", "Hf4 | 3.35 6.20 -0.01 | -0.02 0.00 0.01 | 0.00 0.00 | 2.76 2.77"]}, "curves_in_HSE06": {"columns": "x | Q in u½Å | the cell's energy in eV above its own minimum, of La_Hf–La_Hf(0) | of La_Hf–La_Hf(-1). Brackets mark a point that the curve leaves out, as one charge's electrons are changing their state there or before it, and a dash one that wasn't obtained.", "points": ["-0.45 | -1.77 | 2.662 | –", "-0.36 | -1.40 | 1.449 | –", "-0.25 | -0.99 | 0.628 | –", "-0.17 | -0.68 | 0.268 | (4.548)", "0.00 | 0.00 | 0.000 | (3.745)", "0.25 | 0.98 | 0.339 | 1.938", "0.50 | 1.96 | 1.021 | 0.740", "0.75 | 2.94 | 1.672 | 0.162", "1.00 | 3.93 | 2.056 | 0.000", "1.23 | 4.81 | (2.196) | 0.115", "1.52 | 5.96 | (2.369) | (0.555)", "1.97 | 7.72 | – | (2.349)"]}, "host_crystal": {"primitive_cell_Å": ["5.1136 0.0000 -0.0068", "0.0000 5.1816 0.0000", "-0.8647 0.0000 5.2237"], "supercell_matrix": [[-1, 2, -1], [1, 2, 1], [2, -1, -1]], "nearest_image_Å": 12.4, "means_over_directions_in_r²SCAN": {"optical_permittivity": 4.55, "static_permittivity": 17.6, "mean_longitudinal_optical_phonon_meV": 83}, "masses_of_one_band_and_valley_in_HSE06": {"electron": {"density_of_states": 1.6, "harmonic_mean": 1.3}, "hole": {"density_of_states": 3.1, "harmonic_mean": 2.7}}}, "notes_on_the_results": {"notes_with_values_in_HSE06_unless_they_name_another_method": ["At the other charge's structure La_Hf–La_Hf(0) has a lower electronic state than the one whose values are given: by 0.62 eV in HSE06 (net spin 2 μB), 0.76 eV in DD-r²SCAN (net spin 2 μB), 0.86 eV in HISS (net spin 2 μB) and 0.38 eV in r²SCAN (net spin 2 μB).", "This La_Hf–La_Hf(-1) lies 0.14 eV above the lowest that was found at that charge, and so is metastable. The level between the two charges' lowest states is at 1.43 eV from the valence band's edge.", "La_Hf–La_Hf(-1) is never the lowest charge (a negative U), by at least 0.23 eV: 0 and -2 are equal at 1.21 eV from the valence band's edge.", "In HSE06 and HISS the carrier changes its orbital on the defect between the minima. The curves keep to one orbital, so barriers beyond that change are less sure.", "In r²SCAN the relaxation energy of La_Hf–La_Hf(0) is from a calculated point that the curves leave out, where the carrier has partly spread. The extended curve passes above it, at 1.44 eV, since the spreading lowers that point and the extension can overshoot."]}, "run_times": ["HSE06 relaxation and search for lower electronic states in our DFT code, 4 runs (144 atoms): 30 to 72 s each on one H100.", "HSE06 in our DFT code: both charges' relaxations, the points of both curves, and the searches for lower electronic states (144 atoms): 275 s on one H100.", "HSE06 relaxation of the perfect supercell, and band edges in the primitive cell, in our DFT code (144 atoms): 19 s on one H200.", "HSE06 electron–phonon couplings with the band edges in our DFT code (144 atoms): 73 s on one H100.", "DD-r²SCAN in our DFT code: both charges' relaxations, the points of both curves, and the searches for lower electronic states (144 atoms): 342 s on one H100.", "DD-r²SCAN relaxation of the perfect supercell, and band edges in the primitive cell, in our DFT code (144 atoms): 17 s on one H200.", "HISS in our DFT code: both charges' relaxations, the points of both curves, and the searches for lower electronic states (144 atoms): 347 s on one H100.", "HISS relaxation of the perfect supercell, and band edges in the primitive cell, in our DFT code (144 atoms): 49 s on one H200.", "r²SCAN in our DFT code: both charges' relaxations, the points of both curves, and the searches for lower electronic states (144 atoms): 1,444 s on 32 vCPUs (Intel Xeon 6975P-C).", "r²SCAN relaxation of the perfect supercell, and band edges in the primitive cell, in our DFT code (144 atoms): 20 s on 32 vCPUs (AMD EPYC)."]}